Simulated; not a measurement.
{"formula": "NaCo(CO3)2", "space_group": "R-3", "property": "orbital make-up of the electronic states", "method": {"name": "r²SCAN+U (U = 2.3 eV on Co), with Löwdin's projections of the states", "program": "our DFT code", "known_error": "In our tests on eleven compounds of Cr to Ni, VASP's U, which acts on other orbitals than our DFT code's, gave the d states 1 to 9 points more of the valence edge, in one made the lowest empty state another band's, and moved the d states' centre up by up to 0.4 eV and the anion's p down by up to 0.6 in the five where those were compared, while another choice of orbitals often changes a share by 10 to 60% of itself."}, "notes": ["Our DFT code projects the states on free atoms' orbitals, made orthogonal by Löwdin's method, and our own script averages over energy, so counts and shares are approximate.", "A shell's centre is the mean energy of the middle 80% of its filled states, over all its element's atoms, and its marks are the means around their 10% and 90% points. Its count includes its share of the bonds, so a formally empty shell has one too.", "What a shell has below the lowest energy that is counted, as in the 2s bands of N, O and F, is left out, so its count can be short.", "Energies are from the valence-band top, and states are counted down to −12 eV. A shell may have gaps between its marks, so its centre is a mean and needn't be a level. Weight in a distant band can pull a mark far out, and the centre too.", "The U lowers the filled states of the shell that it acts on and raises the empty ones, so these figures depend on its size.", "The shares of the highest filled and the lowest empty state are means over any states that are degenerate with them. Those within 0.3 eV can differ, since a flatter band nearby can outweigh that state.", "The rest of the states lies in shells that aren't named, such as most elements' outer s, or in no orbital, as between the atoms. Most metals' empty p shells aren't projected on, so their neighbours' counts and shares take in part of that weight.", "The remaining notes are on the crystal's structure and ground state.", "In a compound of low-spin Fe, Co or Ni without moments, the gap in r²SCAN+U can be too wide as well as too narrow."], "caution": "The crystal's structure or ground state is in some doubt; see the notes after the results.", "values": {"filled_shells": {"Co 3d": {"electrons_per_atom": 7.1, "centre_eV": -2.2, "lower_mark_eV": -5.1, "upper_mark_eV": -0.4}, "C 2p": {"electrons_per_atom": 1.4, "centre_eV": -6.21, "lower_mark_eV": -7.2, "upper_mark_eV": -4.0}, "O 2p": {"electrons_per_atom": 4.8, "centre_eV": -3.39, "lower_mark_eV": -7.6, "upper_mark_eV": -0.5}}, "shares_within_0.3_eV_of_the_valence_band_top_percent": {"O 2p": 77, "Co 3d": 20, "C 2p": 1, "the rest": 1}, "shares_within_0.3_eV_of_the_conduction_band_bottom_percent": {"Co 3d": 66, "O 2p": 26, "C 2p": 4, "the rest": 5}, "shares_of_the_highest_filled_state_percent": {"O 2p": 74, "Co 3d": 24, "C 2p": 1, "the rest": 1}, "shares_of_the_lowest_empty_state_percent": {"Co 3d": 64, "O 2p": 23, "C 2p": 7, "the rest": 6}}, "structure": {"cell": {"a": 4.596, "c": 15.892}, "sites": [["Na", "3a", 0, 0, 0], ["Co", "3b", 0, 0, 0.5], ["C", "6c", 0, 0, 0.2341], ["O", "18f", 0.0333, 0.2943, 0.2366]], "relaxed_in": "r²SCAN+U (U = 2.3 eV on Co)", "starting_structure": "a calculated one from the Alexandria database"}, "ground_state": {"method": "r²SCAN+U", "program": "our DFT code", "energy_above_hull_meV_per_atom": 0, "magnetic_order": "none"}, "notes_on_the_results": {"notes": ["The remaining notes are on the crystal's structure and ground state.", "It has no moments but a trace, of 0.07 μB. Its two spins still fill differently shaped orbitals. That is a mixture of low and high spin, which this method can give near a spin crossover, and which may not be real."]}, "run_times": {"this_property": ["Our DFT code, r²SCAN+U single point with density of states (10 atoms, 7×7×7 k-mesh, 14×14×14 k-mesh for the density of states, spin-polarised): 61 s on 16 vCPUs (Intel Xeon)."]}}